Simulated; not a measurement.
{"material": "I4/mcm W₅Si₃(101) on Pm-3m HoMg(111)", "family": "joints between two conductors", "design": {"substrate": "HoMg", "film": "W5Si3", "fit": 1}, "method": "One abrupt interface between two stoichiometric slabs in vacuum, at 0 K, with the film strained to the substrate. Indices are on the axes of each space group's standard setting. Each crystal was relaxed beforehand in r²SCAN+rVV10 in VASP. The learned potential PET-MAD ranked its faces and endings, and with D3 chose the arrangement, and but for magnetic metals and some other magnets set the film's thinning and inner displacements and each slab's far face, which DFT holds as they are. r²SCAN+rVV10 in our DFT code (PAW, 480 eV, dipole correction) relaxed up to 6 Å on each side of the interface, and the same atoms of each slab alone, for up to three pairs of endings. The values are those of the pair with the highest work of separation less the cost of its two cuts, which is the potential's less what the bare slabs gain in DFT.", "check_against_measurements": {"summary": "The works were compared with published values for 30 pairs. The 6 pairs of solid elements, whose values rest on estimated surface energies, were 0.27 J/m² off (root mean square), but the 24 of a metal on a carbide, nitride or boride, mostly measured as liquid drops and then raised by 28% (the median by which the solid metals' calculated surface energies exceed their liquids' measured surface tensions), were 1.3 J/m² too high on average, and their differences hardly beat predicting none (1.15 against 1.26 J/m²). The work functions of 41 faces, nearly all of elements, were 0.31 eV off, and 0.11 eV too low on average. Works between other compounds, and the distance, are unchecked. About a fifth of the library was added after this comparison: most of its magnets, ordered alloys and semimetals, every crystal of over 24 atoms, and those with Pr, Nd or a noble gas.", "properties": {"work of separation": {"bar": "missed, with an error in a change of 1.18 J/m², against a bar of 0.45 and 1.44 for predicting no change", "least_change_taken_as_resolved": "1.45 J/m²"}, "contact potential": {"bar": "missed, with an error in a change of 0.41 eV, against a bar of 0.30 and 0.82 for predicting no change", "least_change_taken_as_resolved": "0.45 eV"}}}, "known_limit": "Where our DFT code holds a lanthanide's 4f shell in the core, it uses pslibrary's PAW files with an added f projector. That projector was set by agreement with VASP, so a repeat in VASP isn't wholly independent.", "warnings": ["The 4f electrons of Ho are held in the core, as for a trivalent atom, by pslibrary's PAW files with an added f projector that was set by agreement with VASP.", "Nothing tests how far the two crystals would react in time, or whether this interface could be grown. Other faces, endings or oxygen contents can give very different values."], "substrate": {"formula": "HoMg", "space_group": "Pm-3m", "lattice_lengths_A": [3.764, 3.764, 3.764], "face": "(111)", "cells_in_the_ending": 1, "outer_planes_before_relaxing": "Ho, Mg at 1.1 Å, Ho at 2.2 Å", "on_the_relaxed_bare_face": "each element's outermost atom lies at a depth of 0.0 Å for Ho and 1.0 Å for Mg", "bare_work_function_eV": 2.83}, "film": {"formula": "W5Si3", "space_group": "I4/mcm", "lattice_lengths_A": [9.595, 9.595, 4.925], "face": "(101)", "cells_in_the_ending": 1, "outer_planes_before_relaxing": "WSi, W₂Si at 0.4 Å, Si at 0.7 Å, W at 1.1 Å", "on_the_relaxed_bare_face": "each element's outermost atom lies at a depth of 0.0 Å for Si and 0.4 Å for W", "note": "The lattice lengths are the unstrained crystal's, and the bare levels the strained film's.", "bare_work_function_eV": 4.68}, "fit": "2 cells of W₅Si₃(101) on 4 of HoMg(111), with [010] along [1-21], in 98.1 Å² and 144 atoms; the film is strained by −1.3% and −3.9% in the plane and +2.7% along its normal", "values": {"work_of_separation_J_per_m2": 3.68, "shortest_distance_across_A": 2.66, "contact_potential_eV": 1.86}, "standard_errors": {"work_of_separation_J_per_m2": 0.22, "contact_potential_eV": 0.07, "shortest_distance_across_A": 0.04}, "definitions": {"work_of_separation_J_per_m2": "The energy to part the interface into two relaxed slabs, with the film still strained.", "shortest_distance_across_A": "The shortest distance between an atom of the substrate and one of the film.", "contact_potential_eV": "The film's work function less the substrate's, on the bare faces that join.", "standard_errors": "Rough allowances for tied endings, a field in a slab, charge in r²SCAN's bands or a semimetal's gap on the k-mesh. They aren't statistical, and leave out the method's own error."}, "search": ["the learned potential PET-MAD, with D3's dispersion, relaxed 96 placings of 6 pairs of endings, and has a work of separation of 3.58 J/m² for this one", "HoMg ends, before relaxing and in one cell of its face, in Ho, Mg at 1.1 Å, Ho at 2.2 Å", "W₅Si₃ ends, before relaxing and in one cell of its face, in WSi, W₂Si at 0.4 Å, Si at 0.7 Å, W at 1.1 Å", "the potential has no spin, and was given Y in place of Ho"], "other_endings": ["in the same DFT with W₅Si₃ ending in W, WSi at 0.5 Å, W₂Si at 0.8 Å, Si at 1.1 Å, which ranks 0.14 J/m² behind: contact potential +2.00 eV and work of separation 3.24 J/m², with a bare work function of 4.82 eV for W₅Si₃ and Si–Ho nearest across (its joined cell's furthest atom, of Ho, moved 2.44 Å; less sure, for a rearranged joined cell)", "in the same DFT with HoMg ending in Mg, Ho at 1.1 Å, Mg at 2.2 Å and W₅Si₃ ending in W, WSi at 0.5 Å, W₂Si at 0.8 Å, Si at 1.1 Å, which ranks 0.51 J/m² behind: contact potential +1.26 eV and work of separation 2.88 J/m², with a bare work function of 3.57 eV for HoMg, a bare work function of 4.82 eV for W₅Si₃ and Si–Mg nearest across (its joined cell's furthest atom, of Mg, moved 2.08 Å; less sure, for a rearranged joined cell)", "another pair of endings ties with the first, in this ranking or in the potential's alone, so its values could have come first"], "bonding": "shortest distance across 2.66 Å (Si–Ho, the film's atom first); contacts within 1.17 times their covalent radii and 0.7 Å of both atoms' shortest: Si–Ho 11.2 per nm² at 2.66–3.09 Å, Si–Mg 4.1 per nm² at 2.69–2.81 Å, W–Mg 7.1 per nm² at 2.88–3.35 Å, W–Ho 18.3 per nm² at 2.88–3.48 Å", "structure": {"cell_A": [[0.0, 9.219, 0.0], [-10.645, 0.0, 0.0], [0.0, 0.0, 40.32]], "symbols": "Mg Ho Mg Ho Mg Ho Mg Ho Mg Ho Mg Ho Mg Ho Mg Ho Mg Ho Mg Ho Mg Ho Mg Ho Mg Ho Mg Ho Mg Ho Mg Ho Mg Ho Mg Ho Mg Ho Mg Ho Mg Ho Mg Ho Mg Ho Mg Ho W W Si W W Si W Si W W Si W W Si W Si W W Si W W Si W Si W W Si W W Si W Si W W Si W W Si W Si W W Si W W Si W Si W W Si W W Si W Si W W Si W W Si W Si W W Si W W Si W Si W W Si W W Si W Si W W Si W W Si W Si W W Si W W Si W Si", "substrate_atoms": 48, "positions_from_the_learned_potential_A": [[-5.32, 3.07, 7.4], [-2.66, 1.53, 8.44], [-5.32, 9.21, 9.22], [-5.32, 3.07, 10.45], [-2.66, 1.54, 11.62], [-5.32, 0.0, 12.66], [-5.32, 3.07, 13.74], [-2.66, 1.58, 15.02], [-5.26, 9.21, 15.89], [-5.24, 2.94, 17.39], [-2.77, 1.43, 18.54], [-6.35, 8.82, 18.9], [-7.98, 7.68, 7.4], [-5.32, 6.14, 8.44], [-7.98, 4.6, 9.22], [-7.99, 7.68, 10.45], [-5.32, 6.15, 11.62], [-7.98, 4.61, 12.66], [-7.98, 7.68, 13.74], [-5.34, 6.14, 14.94], [-7.96, 4.5, 15.76], [-8.04, 7.69, 16.74], [-5.02, 6.09, 18.2], [-7.81, 4.92, 18.78], [-0.0, 3.07, 7.4], [-7.99, 1.53, 8.44], [-0.0, 9.21, 9.22], [-0.0, 3.07, 10.45], [-7.98, 1.54, 11.62], [0.0, 0.0, 12.66], [-0.0, 3.07, 13.74], [-7.97, 1.51, 14.9], [-0.04, 0.01, 15.93], [-10.64, 3.12, 17.06], [-8.08, 1.88, 18.13], [-10.55, 0.26, 19.24], [-2.66, 7.68, 7.4], [-0.0, 6.14, 8.44], [-2.66, 4.6, 9.22], [-2.66, 7.68, 10.45], [-10.64, 6.15, 11.62], [-2.66, 4.61, 12.66], [-2.66, 7.68, 13.74], [-0.01, 6.14, 14.9], [-2.71, 4.71, 15.88], [-2.64, 7.75, 17.37], [-10.46, 6.51, 18.11], [-2.12, 4.61, 18.97], [-6.61, 0.2, 32.92], [-7.78, 4.56, 32.39], [-3.48, 3.77, 32.51], [-8.93, 1.59, 31.86], [-1.45, 2.34, 31.95], [-6.55, 2.47, 32.1], [-4.24, 1.61, 31.55], [-4.69, 8.4, 31.62], [-5.43, 4.45, 31.04], [-6.76, 0.31, 30.41], [-7.54, 5.42, 29.95], [-8.0, 3.03, 29.81], [-0.28, 2.39, 29.66], [-5.59, 2.38, 29.6], [-3.13, 3.07, 29.46], [-8.94, 0.83, 29.23], [-4.38, 0.31, 28.83], [-5.67, 4.44, 28.16], [-6.43, 8.54, 27.75], [-6.91, 1.7, 27.52], [-9.81, 2.39, 27.39], [-4.48, 2.38, 27.39], [-2.05, 1.7, 27.26], [-7.84, 3.93, 27.0], [-3.27, 4.44, 26.61], [-4.58, 0.32, 25.92], [-5.34, 5.43, 25.54], [-5.82, 3.05, 25.28], [-8.68, 2.36, 25.12], [-3.38, 2.38, 25.17], [-6.28, 7.68, 25.06], [-6.74, 0.81, 24.71], [-7.52, 4.93, 24.41], [-3.5, 4.44, 23.72], [-4.19, 8.55, 23.24], [-4.73, 1.68, 23.09], [-7.57, 2.34, 22.83], [-2.26, 2.38, 22.97], [-5.18, 6.36, 22.9], [-5.6, 3.95, 22.42], [-6.37, 8.99, 22.11], [-7.76, 4.91, 21.7], [-8.33, 0.78, 20.9], [-3.65, 3.0, 20.98], [-6.35, 2.51, 20.46], [-1.19, 2.41, 20.53], [-9.39, 3.0, 20.6], [-4.57, 0.78, 20.52], [-1.29, 4.81, 32.92], [-2.46, 9.17, 32.39], [-8.8, 8.38, 32.51], [-3.61, 6.2, 31.86], [-6.78, 6.95, 31.95], [-1.23, 7.08, 32.1], [-9.56, 6.22, 31.55], [-10.02, 3.79, 31.62], [-0.11, 9.06, 31.04], [-1.43, 4.92, 30.41], [-2.21, 0.82, 29.95], [-2.68, 7.64, 29.81], [-5.61, 7.0, 29.66], [-0.27, 6.99, 29.6], [-8.45, 7.68, 29.46], [-3.61, 5.44, 29.23], [-9.71, 4.92, 28.83], [-0.35, 9.05, 28.16], [-1.11, 3.93, 27.75], [-1.59, 6.31, 27.52], [-4.48, 7.0, 27.39], [-9.8, 6.99, 27.39], [-7.37, 6.31, 27.26], [-2.52, 8.54, 27.0], [-8.6, 9.05, 26.61], [-9.9, 4.93, 25.92], [-10.63, 0.83, 25.49], [-0.5, 7.67, 25.3], [-3.36, 7.0, 25.15], [-8.72, 7.01, 25.14], [-0.94, 3.05, 25.02], [-1.41, 5.43, 24.77], [-2.18, 0.32, 24.42], [-8.84, 9.05, 23.63], [-9.59, 3.92, 23.31], [-10.06, 6.32, 23.05], [-2.18, 7.03, 22.93], [-7.6, 7.01, 22.94], [-10.5, 1.69, 22.72], [-0.12, 8.52, 22.1], [-1.13, 4.43, 22.15], [-2.33, 0.37, 21.56], [-3.38, 5.41, 21.29], [-8.76, 7.51, 20.75], [-1.29, 6.99, 20.53], [-6.3, 6.67, 20.63], [-3.91, 7.64, 20.54], [-10.07, 5.36, 20.48]], "relaxed_positions_A": [[-5.32, 3.07, 7.4], [-2.66, 1.53, 8.44], [-5.32, 9.21, 9.22], [-5.32, 3.07, 10.45], [-2.66, 1.54, 11.62], [-5.32, 0.0, 12.66], [-5.32, 3.07, 13.74], [-2.65, 1.58, 15.0], [-5.25, 9.22, 15.88], [-5.27, 2.97, 17.34], [-2.77, 1.5, 18.44], [-6.39, 8.82, 18.9], [-7.98, 7.68, 7.4], [-5.32, 6.14, 8.44], [-7.98, 4.6, 9.22], [-7.99, 7.68, 10.45], [-5.32, 6.15, 11.62], [-7.98, 4.61, 12.66], [-7.98, 7.68, 13.74], [-5.35, 6.15, 14.96], [-7.97, 4.51, 15.75], [-8.02, 7.67, 16.7], [-4.98, 6.08, 18.21], [-7.84, 4.94, 18.77], [-0.0, 3.07, 7.4], [-7.99, 1.53, 8.44], [-0.0, 9.21, 9.22], [-0.0, 3.07, 10.45], [-7.98, 1.54, 11.62], [0.0, 0.0, 12.66], [0.0, 3.07, 13.74], [-7.98, 1.51, 14.9], [-0.03, -0.01, 15.9], [-10.65, 3.08, 16.98], [-8.08, 1.94, 18.12], [-10.54, 0.29, 19.23], [-2.66, 7.68, 7.4], [-0.0, 6.14, 8.44], [-2.66, 4.6, 9.22], [-2.66, 7.68, 10.45], [-10.64, 6.15, 11.62], [-2.66, 4.61, 12.66], [-2.66, 7.68, 13.74], [0.0, 6.12, 14.88], [-2.71, 4.71, 15.87], [-2.61, 7.79, 17.33], [-10.47, 6.55, 18.04], [-2.06, 4.63, 18.95], [-6.59, 0.2, 32.92], [-7.77, 4.56, 32.39], [-3.46, 3.77, 32.51], [-8.92, 1.59, 31.86], [-1.44, 2.34, 31.94], [-6.53, 2.47, 32.1], [-4.22, 1.61, 31.54], [-4.68, 8.4, 31.62], [-5.42, 4.45, 31.04], [-6.74, 0.31, 30.41], [-7.52, 5.42, 29.95], [-7.99, 3.03, 29.8], [-0.27, 2.39, 29.66], [-5.57, 2.38, 29.6], [-3.12, 3.07, 29.46], [-8.92, 0.83, 29.23], [-4.37, 0.31, 28.83], [-5.66, 4.44, 28.15], [-6.42, 8.54, 27.75], [-6.9, 1.7, 27.52], [-9.79, 2.39, 27.39], [-4.46, 2.38, 27.39], [-2.03, 1.7, 27.26], [-7.83, 3.93, 27.0], [-3.26, 4.44, 26.6], [-4.56, 0.32, 25.92], [-5.34, 5.43, 25.54], [-5.82, 3.05, 25.26], [-8.67, 2.35, 25.1], [-3.38, 2.38, 25.16], [-6.27, 7.67, 25.05], [-6.72, 0.8, 24.68], [-7.53, 4.92, 24.4], [-3.5, 4.44, 23.71], [-4.18, 8.54, 23.21], [-4.73, 1.69, 23.07], [-7.56, 2.33, 22.78], [-2.26, 2.36, 22.91], [-5.2, 6.33, 22.9], [-5.59, 3.93, 22.39], [-6.39, 8.98, 22.1], [-7.73, 4.89, 21.65], [-8.33, 0.81, 20.84], [-3.67, 3.01, 20.94], [-6.31, 2.52, 20.39], [-1.23, 2.4, 20.49], [-9.43, 3.01, 20.61], [-4.58, 0.78, 20.47], [-1.27, 4.81, 32.92], [-2.45, 9.17, 32.39], [-8.79, 8.38, 32.51], [-3.59, 6.2, 31.86], [-6.76, 6.95, 31.94], [-1.21, 7.08, 32.1], [-9.54, 6.22, 31.54], [-10.0, 3.79, 31.62], [-0.1, 9.06, 31.04], [-1.42, 4.91, 30.41], [-2.2, 0.81, 29.95], [-2.66, 7.64, 29.8], [-5.59, 7.0, 29.66], [-0.25, 6.99, 29.6], [-8.44, 7.68, 29.46], [-3.6, 5.44, 29.23], [-9.69, 4.92, 28.83], [-0.34, 9.05, 28.15], [-1.1, 3.93, 27.75], [-1.57, 6.31, 27.52], [-4.47, 7.0, 27.39], [-9.79, 6.99, 27.39], [-7.36, 6.31, 27.26], [-2.5, 8.54, 27.0], [-8.58, 9.05, 26.6], [-9.89, 4.93, 25.92], [-10.64, 0.82, 25.5], [-0.49, 7.67, 25.29], [-3.35, 6.98, 25.13], [-8.71, 7.01, 25.14], [-0.93, 3.05, 25.01], [-1.39, 5.42, 24.72], [-2.19, 0.32, 24.4], [-8.85, 9.05, 23.64], [-9.58, 3.91, 23.28], [-10.07, 6.33, 23.02], [-2.16, 7.04, 22.88], [-7.6, 7.01, 22.9], [-10.51, 1.68, 22.73], [-0.11, 8.54, 22.06], [-1.13, 4.43, 22.14], [-2.33, 0.34, 21.49], [-3.34, 5.41, 21.26], [-8.77, 7.54, 20.75], [-1.3, 7.03, 20.46], [-6.33, 6.67, 20.59], [-3.93, 7.64, 20.54], [-10.1, 5.38, 20.42]], "largest_force_eV_per_A": 0.052}, "run_times": ["structure search with the learned potential PET-MAD and D3 (144 atoms): 493 s on 16 vCPUs (AMD EPYC).", "r²SCAN+rVV10 relaxation of a slab in our DFT code, 7 runs (48 to 144 atoms): 31 to 464 s each on 16 vCPUs (AMD EPYC, Intel Xeon).", "r²SCAN+rVV10 single point of a slab in our DFT code, 7 runs (48 to 144 atoms): 85 to 1,234 s each on 16 vCPUs (Intel Xeon)."]}